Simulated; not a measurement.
{"formula": "Cs3KCd2F9", "space_group": "P-3m1", "property": "magnetocrystalline anisotropy and orbital moments", "method": {"name": "r²SCAN with spin–orbit coupling, by second variation with a local stand-in for r²SCAN's exchange–correlation kernel in the spins' response", "program": "dft", "known_error": "On 20 ferromagnetic metals in our tests, given their measured structures and orders, it had the measured easy direction for 15 and the anisotropy constant within a factor of two for 10, but another order can reverse its sign."}, "notes": ["These values belong to the calculated collinear order, which may well not be the real one, and another order would have others.", "The finest k-mesh has 1,152 points, with 160 empty bands and a smearing of 0.1 eV.", "An element's sites are numbered as they come in the structure.", "The remaining notes are on the crystal's structure and ground state.", "Without a U, r²SCAN can turn an insulating oxide or halide with moments into a metal.", "r²SCAN can give a metal moments that are too large, or that the real one lacks, and can choose the wrong order."], "caution": "The crystal's structure or ground state is in some doubt; see the notes after the results.", "values": {"anisotropy_constant_MJ_per_m3": null}, "structure": {"cell": {"a": 6.453, "c": 7.984}, "sites": [["Cs", "1a", 0, 0, 0], ["Cs", "2d", "1/3", "2/3", 0.3462], ["K", "1b", 0, 0, 0.5], ["Cd", "2d", "1/3", "2/3", 0.8486], ["F", "3e", 0.5, 0, 0], ["F", "6i", 0.1777, 0.8223, 0.6926]], "relaxed_in": "r²SCAN", "starting_structure": "a calculated one from the Alexandria database"}, "ground_state": {"method": "r²SCAN", "program": "dft", "energy_above_hull_meV_per_atom": 2, "magnetic_order": "ferromagnetic", "kind_of_order_is_decided_in_this_method": false}, "notes_on_the_results": {"notes": ["None of the figures below is given as a value, since it is an oxide or a halide that comes out as a metal, which is often false and then spoils the anisotropy.", "Spin–orbit coupling is added to the collinear state by second variation. In r²SCAN the spin moments within atomic spheres are Cd 0.11, F1 0.10, F2 0.09 μB.", "The easy axis comes out as c. Spins at right angles to it, along a, cost 0.0016 meV per magnetic atom more, so K = 0.0018 MJ/m³, to within about 0.0015 from the k-points and their smearing.", "Orbital moments within atomic spheres, in second variation, with the spins along c and then along a, and positive where parallel to the atom's spin: Cd 0.016 and 0.015 μB.", "The remaining notes are on the crystal's structure and ground state.", "The magnetic order is undecided, since a rougher run with opposed spins, which are slight within the atomic spheres, ended near or below parallel spins and wasn't followed up.", "The ground state's Fermi level lies about 0.2 eV below a gap of about 5.1 eV, with 1 hole between them for every 15 atoms."]}, "run_times": {"this_property": ["r²SCAN single point with force-theorem magnetic anisotropy, 2 runs (15 atoms, 144 k-points, spin-polarised): 56 s and 2.7 min (1,152-point k-mesh for the non-self-consistent bands) on 16 vCPUs (Intel Xeon).", "pymatgen, Ewald sums of magnetic dipoles: 1 s on 4 vCPUs (AMD EPYC).", "Together these used 58 vCPU-minutes."]}}